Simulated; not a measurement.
{"formula": "TiTa2Mo", "space_group": "P4/mmm", "property": "magnetic ground state among collinear orders", "method": {"name": "r²SCAN", "program": "dft", "known_error": "On metals with no moment on V to Ni or in an f shell in our tests, it told rightly whether a magnet has a net moment or is an antiferromagnet in 4 of 7, gave moments to 7 of 18 that have no magnetic order, and made weak magnets' moments several times too large. Its competing phases and elements may have used any of our builds. Put on one zero, their energies agreed within 0.13 meV per atom in nine of ten, but about one magnetic run in fifty ended in another state."}, "notes": ["The moments are spins alone, and a site's is that within a sphere whose radius is about 0.4 of its atom's shortest bond.", "The values with spin–orbit coupling rest on a further run, with no atom moved and the spins started along c. All the others leave it out."], "caution": "Some of these results are doubtful; see the notes after them.", "values": {"magnetic_order": "antiferromagnetic", "kind_of_order_is_decided_in_this_method": true, "net_moment_μB_per_formula_unit": 0.0, "site_moments_μB": {"Ti": [0.59, -0.59]}, "with_spin_orbit": {"sizes_of_spin_moments_μB": {"Ti": 0.52}}, "without_it_on_the_same_k_points": {"sizes_of_spin_moments_μB": {"Ti": 0.42}}, "list_of_orders": [{"order": "the ground state's order (spins opposed in all of the Ti–Ti pairs at 3.22 Å and all at 6.59 Å)", "energy_meV_per_magnetic_atom": -6.5}, {"order": "spins opposed in all of the Ti–Ti pairs at 3.22 Å and none at 6.59 Å (0.5 μB on Ti)", "energy_meV_per_magnetic_atom": -2.2}, {"order": "spins opposed in all of the Ti–Ti pairs at 3.22 Å and none at 6.59 Å (0.4 μB on Ti)", "energy_meV_per_magnetic_atom": -2.2}, {"order": "no moments", "energy_meV_per_magnetic_atom": 0}]}, "structure": {"cell": {"a": 3.228, "c": 6.581}, "sites": [["Ti", "1a", 0, 0, 0], ["Ta", "2h", 0.5, 0.5, 0.2635], ["Mo", "1b", 0, 0, 0.5]], "relaxed_in": "r²SCAN", "starting_structure": "a calculated one from the Alexandria database"}, "ground_state": {"method": "r²SCAN", "program": "dft", "energy_above_hull_meV_per_atom": 63}, "notes_on_the_results": {"notes": ["By their coarse meshes of k-points, the list's energies can be several meV off.", "Spins are opposed in all of the Ti–Ti pairs at 3.23 Å and in none at 4.57 Å. The spins form alternating (111) layers, 2.2 Å apart. DFT often gives a metal weak moments that the real one lacks, so this one's may not be real.", "This is the lowest state found from 12 collinear starts. The list's distances and energies, per Ti, are from rougher runs with fewer k-points, on the structure relaxed from parallel spins. With the two compared states relaxed and with the full k-points, this state lies 6.7 meV per Ti below the state without moments."]}}